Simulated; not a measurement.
{"formula": "Rb3Cr2NpSe6", "space_group": "C2/m", "property": "relaxed structure and formation energy", "method": {"name": "r²SCAN+rVV10", "program": "dft", "known_error": "On compounds of Pa to Cm in our tests, with or without rVV10, it missed over 50 measured formation enthalpies by 0.07 to 0.08 eV per atom and 147 volumes by 2.2% on average."}, "notes": ["A learned potential took the relaxation's first steps, and DFT finished it. No distortion of lower symmetry was looked for, except any that an order of spins or orbitals brings, so the crystal may be unstable against one.", "The values with spin–orbit coupling rest on a further run, with no atom moved and the spins started along c. All the others leave it out. With Pa to Cm we haven't tested the coupling's effect on the formation energy against measurement, and it can differ much between functionals and between programs.", "The hull is built from a list of measured and predicted phases of these elements, in the same method. Most of those were relaxed by a learned potential and then loosely by DFT, which in a few left the potential's cell as it was.", "In our tests the cohesive energies of 22 transition metals missed by 0.4 eV per atom on average, and a compound carries its elements' errors in proportion.", "In our tests the cohesive energies of Th to Cm missed by up to 1 eV per atom.", "A label such as Rb1 counts that element's sites, in the structure's order.", "The formation energy is relative to bcc Rb, antiferromagnetic bcc Cr, α-Np and trigonal Se.", "Our list of phases has no other structure of this formula, so none was compared.", "A partly filled 5f shell has several states in r²SCAN, and a calculation can end in one that is up to 0.1 eV per atom above the lowest, with another gap and another ranking of the magnetic orders.", "The moments on neptunium are the spins alone, without the orbital moment, which opposes the spin and is usually as large or larger. The real moments on neptunium, and their order, may be quite different, or they may vanish.", "Neptunium has no stable isotope, so this crystal is radioactive.", "With spin–orbit coupling a gap in r²SCAN+rVV10 is usually too narrow, so it needn't be nearer the real one than the gap without.", "r²SCAN+rVV10 can choose the wrong magnetic order, or give one to a crystal that really has none."], "caution": "Some of these results are doubtful; see the notes after them.", "structure": {"cell": {"a": 6.866, "b": 11.885, "c": 8.203, "beta": 106.35}, "sites": [["Rb", "2a", 0, 0, 0], ["Rb", "4g", 0, 0.3425, 0], ["Cr", "4h", 0, 0.167, 0.5], ["Np", "2d", 0, 0.5, 0.5], ["Se", "4i", 0.1981, 0, 0.6824], ["Se", "8j", 0.2438, 0.3184, 0.6858]], "relaxed_in": "r²SCAN+rVV10", "before_relaxation": {"source": "a calculated one from the Alexandria database", "space_group": "C2/m", "cell": {"a": 6.933, "b": 11.995, "c": 8.267, "beta": 106.3}, "sites": [["Rb", "2a", 0, 0, 0], ["Rb", "4g", 0, 0.3381, 0], ["Cr", "4h", 0, 0.1669, 0.5], ["Np", "2d", 0, 0.5, 0.5], ["Se", "4i", 0.2035, 0, 0.6801], ["Se", "8j", 0.239, 0.3217, 0.6818]]}}, "values": {"formation_energy_eV_per_atom": -1.29, "energy_above_hull_meV_per_atom": 44, "cohesive_energy_eV_per_atom": 3.88, "band_gap_eV": 0.51, "gap_is_direct": false, "least_direct_gap_eV": 0.58, "density_g_per_cm3": 5.54, "volume_Å3_per_atom": 26.76, "magnetic_order": "ferromagnetic", "kind_of_order_is_decided_in_this_method": false, "net_moment_μB_per_formula_unit": 10.0, "formation_energy_with_spin_orbit_eV_per_atom": -1.277, "band_gap_with_spin_orbit_eV": 0.39, "dimensions_of_bonding": 3, "is_polar": false, "nearest_neighbours_Å": {"Cr–Se": 2.62, "Np–Se": 2.88, "Rb–Se": 3.26}, "neighbours": {"Rb1": "6 Se (2 at 3.26 and 4 at 3.44 Å)", "Rb2": "6 Se (2 at 3.29, 2 at 3.40 and 2 at 3.46 Å)", "Cr": "6 Se (2 at 2.62, 2 at 2.63 and 2 at 2.64 Å) [CrSe₆ octahedron, angles 82 to 94°]", "Np": "6 Se (2 at 2.88 and 4 at 2.89 Å) [NpSe₆ octahedron, angles 83 to 97°]", "Se1": "2 Cr at 2.62 Å, 1 Np at 2.88 Å and 3 Rb (1 at 3.26 and 2 at 3.40 Å)", "Se2": "2 Cr at 2.63 and 2.64 Å, 1 Np at 2.89 Å and 3 Rb (1 at 3.29, 1 at 3.44 and 1 at 3.46 Å)"}, "shortest_distances_of_other_pairs_Å": {"Rb–Rb": 3.74, "Cr–Np": 3.96, "Cr–Cr": 3.96}, "lowest_mixture_of_other_formulas": [{"formula": "RbCrSe2", "space_group": "R-3m", "share_of_atoms": 0.667, "formation_energy_eV_per_atom": -1.104, "structure_is_by_analogy": true}, {"formula": "RbNpSe2", "space_group": "R-3m", "share_of_atoms": 0.333, "formation_energy_eV_per_atom": -1.794, "structure_is_from": "Alexandria"}], "energy_above_that_mixture_meV_per_atom": 44}, "notes_on_the_results": {"notes": ["Through its 6 Se, Cr shares edges with 3 Cr and 3 Np. Through its 6 Se, Np shares edges with 6 Cr. That count leaves out Rb.", "The magnetic order is undecided, since the lowest states are too close to rank with confidence.", "The gap depends on the order: in r²SCAN+rVV10 and on the same k-points, another state, with opposed spins and no net moment, has a gap that is 0.12 eV wider.", "The band gap is indirect, from a point near k = (0, 0.22, 0) to the zone-boundary point k = (0, 1, 0). Both edges of the gap belong to the majority spin. The least direct gap within one spin lies at the zone-boundary point k = (0, 1, 0). r²SCAN puts the filled 5f levels of neptunium too high and the empty ones too low, so the real gap may be much wider than r²SCAN's. Here k is in the reciprocal axes of the conventional cell.", "Spin–orbit coupling changes the gap by at most a third, and on average narrows the direct gaps by under a third of the least one, so the bands are taken not to be inverted by it."]}, "run_times": {"relaxation_and_ground_state": ["The learned potential PET-OMat, first guess at the structure, which DFT may not use (12 atoms): 8 s on 4 vCPUs (Intel Xeon).", "r²SCAN+rVV10 single point, 6 runs (12 atoms, spin-polarised): from 2.1 min (42 k-points, light settings) to 3.6 min (45 k-points, light settings) on 4 vCPUs (Intel Xeon), summing to 16 min.", "r²SCAN+rVV10 single point, 16 runs (spin-polarised): from 21 s (24 atoms, 21 k-points, light settings) to 17 min (48 atoms, 16 k-points, light settings) on 16 vCPUs, summing to 52 min.", "r²SCAN+rVV10 relaxation (12 atoms, 63 k-points, spin-polarised, 6 steps): 3.3 min on 16 vCPUs (Intel Xeon).", "r²SCAN+rVV10 single point, with its SCF unconverged (48 atoms, 16 k-points, spin-polarised, light settings): 8.7 min on 16 vCPUs (Intel Xeon).", "r²SCAN+rVV10 single point with band energies, 4 runs (12 atoms, spin-polarised): from 31 s (45 k-points, bands at 17 k-points) to 3.8 min (128 k-points, bands at 135 k-points) on 16 vCPUs, summing to 8.7 min.", "r²SCAN+rVV10+SOC single point with band energies, 2 runs (12 atoms, 45 k-points): 4.5 min (bands at 17 k-points) and 22 min (with a search for the band edges over many further k-points) on 16 vCPUs (Intel Xeon).", "Together these used 28 vCPU-hours."]}}